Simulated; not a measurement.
{"step": "cyclo[C(CCH3)CHCHCHCH]* → cyclo[C(CCH3)CCHCHCH]* + H*", "face": "CoSi₂(111)", "about": "Part of a network of reactions for the thermal atomic layer deposition of CoSi2 on itself. The slab was cut from the crystal at rev-vdW-DF2's lattice (a = 5.349 Å), and is 10.7 Å thick, with its lowest 50% of atoms held and Si outermost. In rev-vdW-DF2 it had the lowest surface energy of 18 endings of 9 low-index faces that aren't polar, each in its smallest cell, at chemical potentials midway between those of the film's equilibria with its two neighbouring solids. In rev-vdW-DF2's tests of this slab with Cl, CO and an adatom, a finer k-mesh than the energies' moved an energy of adsorption by up to 0.02 eV (1.6%), a wider cell (where the site was the same) by 0.01 eV (1.2%), and more held layers by 0.09 eV (7.5%), where the percentages are of those energies' mean size.", "method": "Plane-wave PAW DFT in our DFT code. rev-vdW-DF2 made the structures and vibrations, from starts that learned potentials proposed, and r²SCAN+rVV10, optB88-vdW and RPBE are single points on those structures. optB88-vdW is close kin to rev-vdW-DF2, so their agreement shows little, and RPBE has no dispersion, so it binds large fragments too weakly. A star marks what is adsorbed. Each fragment is alone in its cell on a clean face, where a film that grows is crowded and rough. Energies are electronic, with no zero-point energy unless they say so. The slab is Co36Si72, with its lowest 54 atoms held, in a cell of 1.12 nm² by 27.5 Å, with a dipole correction. Its k-mesh is 2×2 shifted for structures and 3×3 shifted for energies, which are extrapolated from a Gaussian smearing of 0.2 eV. Each energy had a search for lower electronic states. rev-vdW-DF2's also tested for a magnet, and the other methods have spin only where it found one. Wavenumbers are with the slab held still, so by the reduced mass the stretch of a bond to one of its atoms is too low, by up to about half where that atom is much the lighter. Reactants and products are each at their lowest found, and apart, from runs that aren't among those timed here. Atoms count as bonded within 1.22 times the sum of their covalent radii plus 0.1 Å, and hollows of different stacking aren't told apart.", "search": "The learned potential PET-MAD began 18 scans and 40 guesses with the bonds half made, and refined the lowest, which it also tried at 24 other places. Another learned potential climbed from 32 copies of the lowest tops. DFT tried 2 of the lowest paths, and a lower one may exist. Moves between sites and conformers are taken to be faster than the step. One calculator jumped between all these structures, which is the likely cause of any warning on its trajectory's energy.", "known_errors": ["Against 15 barriers of small molecules on Ru, Rh, Ir and NiAl, derived from measurements (three are those of functionals that match molecular beams, one of them RPBE), the mean absolute error was 0.41 eV (46% of the mean size) in rev-vdW-DF2, 0.50 (55%) in r²SCAN+rVV10, 0.35 (39%) in optB88-vdW and 0.16 (18%) in RPBE. On average rev-vdW-DF2 put the 7 from the gas 0.56 eV (77%) too low, the 5 splittings on the surface 0.29 eV (31%) too low and the 3 recombinations 0.28 eV (22%) too high. In rev-vdW-DF2, 29 differences between them of over 0.2 eV (0.87 on average) were 58% off, and 86% had the right sign. So rev-vdW-DF2 missed our pass mark (0.2 eV and 25%, with differences under 50% off and 85% right in sign). RPBE met it. Trends between faces are barely tested. No measured case had a halogen, a precursor or a large ligand, or was on Mo or a silicide.", "A random 162 steps were searched again on PET-MAD alone, about three times as hard and from another seed. In rev-vdW-DF2 its top was over 0.1 eV lower (about 14% of a typical barrier) in 24, and that much higher in 11. Only 10 of the lower ones were converged saddles that lead to the products, and those were at most 0.5 eV lower.", "As a test of the program alone, VASP made r²SCAN+rVV10 single points on the same structures for 1099 steps of smaller fragments without spin. Its barriers differed from our DFT code's by a mean 0.004 eV (0.6% of their mean size), and by at most 0.03."], "outcome": "The top is a saddle that was converged on DFT's forces, with a negative curvature along its mode. DFT relaxations from its two sides gave the structures before and after it. Those could stop at 0.05 eV/Å, so either may be a shelf and no true minimum.", "top_above_the_reactants_eV": {"rev-vdW-DF2": 0.5, "r²SCAN+rVV10": 0.51, "optB88-vdW": 0.5, "RPBE": 0.36, "range": "0.15 eV, 32% of their mean size (0.01 eV without RPBE)"}, "reaction_energy_eV": {"rev-vdW-DF2": -0.1, "r²SCAN+rVV10": -0.07, "optB88-vdW": -0.07, "RPBE": -0.08, "range": "0.03 eV, of values near zero (0.03 eV without RPBE)", "signs": "agree"}, "rates": {"about": "By transition-state theory, at kT/h over the highest in free energy of the top and the two sides, with no tunnelling, diffusion or count of equivalent paths. Where two fragments meet, a constant is per site, and is to be multiplied by both coverages. The adsorbate's atoms vibrate harmonically on a rigid slab, with imaginary modes and those under 50 cm⁻¹ raised to that, which understates the entropy of what is loosely bound.", "°C": [200, 300, 400], "forward": {"rev-vdW-DF2_zero_point_change_to_the_top_eV": -0.13, "rev-vdW-DF2_prefactor_over_the_top_at_300_°C_per_s": "1.6e+13", "log10_rate_constant_per_s": {"rev-vdW-DF2": [9.2, 9.9, 10.5], "r²SCAN+rVV10": [9.1, 9.9, 10.4], "optB88-vdW": [9.2, 10.0, 10.5], "RPBE": [10.7, 11.2, 11.6], "range": [1.6, 1.3, 1.2], "range_without_RPBE": [0.1, 0.1, 0.1]}}, "backward": {"rev-vdW-DF2_zero_point_change_to_the_top_eV": -0.03, "rev-vdW-DF2_prefactor_over_the_top_at_300_°C_per_s": "3.5e+13", "log10_rate_constant_per_s": {"rev-vdW-DF2": [7.4, 8.5, 9.3], "r²SCAN+rVV10": [7.6, 8.7, 9.5], "optB88-vdW": [7.7, 8.8, 9.6], "RPBE": [9.2, 10.0, 10.6], "range": [1.8, 1.5, 1.3], "range_without_RPBE": [0.3, 0.3, 0.3]}}}, "in_rev-vdW-DF2": {"apart": {"cyclo[C(CCH3)CHCHCHCH]*": "C to 1 Co and 1 Si (×2); C to 1 Si", "cyclo[C(CCH3)CCHCHCH]*": "C to 1 Co and 1 Si (×2); C to 1 Si", "H*": "H to 1 Co and 1 Si"}, "along_the_path": {"before": {"eV_against_the_top_on_the_structures_mesh": -0.52, "parting_C7–H8_Å": 1.1, "bonded": "C to 1 Co and 1 Si (×2); C to 1 Si"}, "top": {"eV_against_the_top_on_the_structures_mesh": 0.0, "parting_C7–H8_Å": 1.63, "bonded": "C to 1 Si; C to 1 Co and 1 Si; H to 1 Co and 1 Si"}, "after": {"eV_against_the_top_on_the_structures_mesh": -0.04, "parting_C7–H8_Å": 2.04, "bonded": "C to 1 Si; C to 1 Co and 1 Si; H to 1 Co and 1 Si"}}, "at_the_top": {"bonds_to_the_slab_Å": {"C5–Si(s)": [1.86], "C7–Si(s)": [1.96], "C7–Co(s)": [2.06], "H8–Co(s)": [1.55], "H8–Si(s)": [1.86]}, "own_bonds_Å": {"C1–C5": 1.5, "C5–C6": 1.4, "C6–C7": 1.48, "C7–C9": 1.45, "C9–C11": 1.41, "C6–C13": 1.42, "C11–C13": 1.4}, "bader_charge_e": -1.42, "bader_charges_e": {"C1": 0.03, "C5": -0.69, "C6": -0.01, "C7": -0.67, "C9": -0.07, "C11": -0.02, "C13": -0.04}, "work_function_eV": {"clean": 5.15, "with_it": 4.42}, "d_band_centre_of_the_bonded_atoms_when_clean_eV": -1.26, "largest_move_of_a_slab_atom_Å": 0.23, "wavenumbers_cm-1": "614i 62 93 112 176 193 217 254 294 328 434 501 538 564 655 718 732 788 817 887 928 972 1028 1051 1070 1092 1124 1225 1281 1347 1363 1411 1417 1433 1458 1681 2919 2972 3003 3113 3124 3137", "structure_Å": "C1 0.00 0.00 2.65; H2 0.98 -0.13 2.18; H3 -0.34 -0.98 3.02; H4 0.13 0.65 3.53; C5 -1.00 0.61 1.72; C6 -2.28 0.95 2.16; C7 -3.22 1.81 1.40; H8 -2.38 3.13 0.93; C9 -4.16 2.31 2.38; H10 -4.96 3.02 2.17; C11 -3.93 1.66 3.60; H12 -4.54 1.79 4.50; C13 -2.80 0.85 3.49; H14 -2.35 0.27 4.29; Si(s) -0.62 1.30 0.03; Co(s) -2.58 2.45 -0.46; Si(s) -4.50 1.21 0.04; Si(s) -2.56 4.73 -0.01"}}, "run_times": ["a search for a fragment's poses with the learned potential PET-MAD (122 atoms): 846 s on 16 vCPUs (AMD EPYC).", "a search for a step's saddles with the learned potential PET-MAD (122 atoms): 1,480 s on 16 vCPUs (Intel Xeon).", "rev-vdW-DF2 search for a saddle and its ends in our DFT code, with the learned potential PET-MAD choosing the steps (122 atoms): 927 s on 16 vCPUs (AMD EPYC).", "rev-vdW-DF2 relaxation of a slab in our DFT code (108 atoms): 32 s on 16 vCPUs (AMD EPYC).", "rev-vdW-DF2 single point on a slab in our DFT code, with a search for lower electronic states, 3 runs (108 to 122 atoms): 19 to 445 s each on 16 vCPUs (AMD EPYC, Intel Xeon).", "r²SCAN+rVV10 single point on a slab in our DFT code, with a search for lower electronic states, 2 runs (108 to 122 atoms): 115 to 341 s each on 16 vCPUs (AMD EPYC, Intel Xeon).", "optB88-vdW single point on a slab in our DFT code, with a search for lower electronic states, 2 runs (108 to 122 atoms): 45 to 65 s each on 16 vCPUs (AMD EPYC).", "RPBE single point on a slab in our DFT code, with a search for lower electronic states, 2 runs (108 to 122 atoms): 34 to 67 s each on 16 vCPUs (AMD EPYC, Intel Xeon).", "searches for saddles and their ends with a learned potential, and not DFT (122 atoms): 18 s on one shared H100.", "rev-vdW-DF2 force constants of an adsorbate by finite differences in our DFT code, 3 runs (122 atoms): 495 to 1,315 s each on 16 vCPUs (AMD EPYC, Intel Xeon)."]}